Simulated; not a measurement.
{"formula": "Ni9Ge2Sb", "space_group": "P4/mmm", "property": "optical response and colour of a metal", "method": {"name": "r²SCAN", "program": "dft", "known_error": "In our tests on 21 metals, its reflectance near 633 nm missed the measured one by 4 percentage points in the median, but by 19 to 28 in copper, TiN and AuAl₂, and in an earlier test by 38 in VN."}, "notes": ["The spectrum is that of independent particles, without local fields or spin–orbit coupling. The free electrons' damping isn't calculated, but taken as 0.1 eV. The transitions between bands are smeared by 0.1 eV, and their lifetimes, which would smooth peaks and dips, are left out.", "A reflectance is a flat surface's at normal incidence, and the colour is that of its mirror reflection in daylight. They and ε are means over polarisations. The film is free-standing and has that mean ε, and the sunlight is AM1.5G. The sphere is far smaller than the wavelength, and a value for a range is a mean over photon energy.", "The lowest plasmon is taken as the first energy at which ε₁ rises through zero with an ε₂ under 2, or under 5 if that zero is sharp. The strongest peak of energy loss can lie far higher. Over 8 eV ε₁ often grazes zero, so the plasmon can be many eV wide, and another zero could have counted. Its energy hasn't been tested against measurement."], "structure": {"cell": {"a": 3.595, "c": 10.708}, "sites": [["Ni", "1a", 0, 0, 0], ["Ni", "2e", 0, 0.5, 0.5], ["Ni", "2g", 0, 0, 0.3373], ["Ni", "4i", 0, 0.5, 0.1764], ["Ge", "2h", 0.5, 0.5, 0.3392], ["Sb", "1c", 0.5, 0.5, 0]], "relaxed_in": "r²SCAN", "starting_structure": "a calculated one from the Alexandria database"}, "values": {"unscreened_plasma_energy_of_free_electrons_eV": 2.55, "least_unscreened_plasma_energy_over_polarisations_eV": 2.26, "polarisation_of_plasmon_and_onset": "across c", "lowest_plasmon_eV": 18.01, "interband_onset_eV": null, "reflectance_percent": {"450 nm": 55, "550 nm": 65, "633 nm": 70, "650 nm": 70}, "permittivity_at_633_nm": {"ε1": -15, "ε2": 26}, "interband_ε2": {"0.5 eV": 24, "0.75 eV": 30, "1 eV": 66, "1.25 eV": 68, "1.5 eV": 52, "2 eV": 24, "3 eV": 9.1, "5 eV": 8.9}, "plasmonic_quality_−ε1/ε2_at_633_nm": 0.57, "colour_CIELAB": {"L*": 85, "a*": 0, "b*": 10, "C*": 10}, "sunlight_absorbed_by_an_opaque_piece_percent": 36, "daylight_through_a_10_nm_film_percent": 22, "width_of_hyperbolic_range_eV": 0.0, "absorption_of_a_small_sphere_in_water_um2_per_um3": {"400 to 700 nm": 19, "700 to 1350 nm": 2.5}, "mean_interband_ε2_from_800_to_2500_nm": 50}, "ground_state": {"method": "r²SCAN", "program": "dft", "energy_above_hull_meV_per_atom": 17, "magnetic_order": "none"}, "notes_on_the_results": {"notes": ["The free electrons' plasma energy is 2.55 eV (2.7 across c and 2.3 along c). The plasmon is given for light polarised across c, where the crystal conducts best. That polarisation's ε₁ first rises through zero at 0.37 eV, but with an ε₂ of 41 that is too damped to count as a plasmon. The lowest zero that is sharp, or has little loss, is the plasmon at 18.01 eV.", "Up to 8 eV, the mean ε₂ of the transitions between bands has local peaks of 73 at 1.2 eV and 11 at 4.2 eV. For light polarised across c, the ε₂ of the transitions between bands is already over 1 at 0.3 eV, the lowest energy that is looked at, so no onset is given. A clear window, in which it stays under 1 just above the plasmon, is looked for only where the plasmon lies under 5 eV.", "Between 0.5 and 5 eV, a small sphere of it in water absorbs with its most prominent peak at 3.33 eV, where its cross-section for each volume is 39 μm² per μm³ and ε is −0.72 + 8.2i. By 5 eV that cross-section has risen further, to 49. The sphere's plasmon needs ε₁ near −3.5 and a small ε₂.", "From 5.49 eV to 5.75 eV, ε₁ is negative for one polarisation and positive for another. But to count as hyperbolic it has to be larger in size than ε₂ in both, and no such range is 0.05 eV wide. Within that stretch it comes nearest at 5.67 eV, where ε is 0.33 + 9.2i across c and −0.30 + 8.8i along c."]}, "run_times": {"this_property": ["r²SCAN single point with independent-particle optics (12 atoms, 432 k-points, 197 bands, k·p interpolation between the k-points): 2.5 min on 4 vCPUs (AMD EPYC)."]}}